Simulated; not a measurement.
{"formula": "Hf2Al3Ge3", "space_group": "P-4m2", "property": "Bader charges", "method": {"name": "r²SCAN, with Bader's analysis of the density", "program": "our DFT code", "known_error": "In our tests on over 100 crystals, our DFT code's and VASP's mean charges of an element differed by 0.01 e in the median, and by about 0.3 e at most, in perchlorates, where our DFT code's match a calculation with all the electrons."}, "notes": ["Sites are numbered by element in the order of the structure's list, and are given only where an element's atoms differ by 0.05 e or more.", "A Bader charge is not an oxidation state: in a salt it's usually smaller, and in an alloy it also counts how the atoms share the space.", "Our own script averages the atoms' charges, and gives any maximum of the density on a bond between two like atoms of a non-metal or metalloid to those atoms.", "Electrons between the atoms, as in an electride, count as an atom's unless the density has a maximum there.", "The values leave out spin–orbit coupling."], "values": {"mean_charges_e": {"Hf": 1.24, "Al": 0.51, "Ge": -1.33}, "charges_of_unlike_sites_e": {"Al1": 0.37, "Al2": 0.36, "Al3": 0.79}, "mean_basin_volumes_Å3": {"Hf": 15.0, "Al": 13.4, "Ge": 22.0}}, "structure": {"cell": {"a": 3.844, "c": 9.206}, "sites": [["Hf", "2g", 0, 0.5, 0.2571], ["Al", "1a", 0, 0, 0], ["Al", "1b", 0.5, 0.5, 0], ["Al", "1c", 0.5, 0.5, 0.5], ["Ge", "1d", 0, 0, 0.5], ["Ge", "2g", 0, 0.5, 0.7748]], "relaxed_in": "r²SCAN", "starting_structure": "a calculated one, made by putting other elements into a structure from the Materials Project or the Crystallography Open Database and relaxing it with the learned potential PET-OMat"}, "ground_state": {"method": "r²SCAN", "program": "our DFT code", "energy_above_hull_meV_per_atom": 78, "magnetic_order": "none"}, "run_times": {"this_property": ["Our DFT code, r²SCAN single point with Bader charges (8 atoms, 648 k-points): 29 s on 4 vCPUs (AMD EPYC)."]}}